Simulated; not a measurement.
{"formula": "Sc4RuGa3", "space_group": "P4/mmm", "property": "orbital make-up of the electronic states", "method": {"name": "r²SCAN, with Löwdin's projections of the states", "program": "our DFT code", "known_error": "In our tests on 61 crystals, our DFT code and VASP agreed within 0.05 eV on a centre and 1 point on a share nine times in ten, but another choice of orbitals often changes a share by 10 to 60% of itself, and typically moves a centre by 0.1 eV, or by 0.3 for an early metal's d and 0.7 for a metal's p."}, "notes": ["Our DFT code projects the states on free atoms' orbitals, made orthogonal by Löwdin's method, and our own script averages over energy, so counts and shares are approximate.", "A shell's centre is the mean energy of the middle 80% of its filled states, over all its element's atoms, and its marks are the means around their 10% and 90% points. Its count includes its share of the bonds, so a formally empty shell has one too.", "Energies are from the Fermi level, and states are counted down to −12 eV, or −17 for Sc 3d, Ga 4s and Ga 4p. A shell may have gaps between its marks, so its centre is a mean and needn't be a level. Weight in a distant band can pull a mark far out, and the centre too.", "Densities of states are of both spins, and are converged to about 5%, except beside narrow peaks and in dips. Those at the Fermi level are averaged over about 0.1 eV, so beside a steep edge they take in its tail.", "The rest of the states lies in shells that aren't named, such as most elements' outer s, or in no orbital, as between the atoms. Most metals' empty p shells aren't projected on, so their neighbours' counts and shares take in part of that weight.", "The d shell of Sc is wide enough to take in part of the neighbours' states, so its weight in the filled states and at the Fermi level can be too high."], "values": {"filled_shells": {"Sc 3d": {"electrons_per_atom": 1.9, "centre_eV": -1.94, "lower_mark_eV": -5.1, "upper_mark_eV": -0.3}, "Ru 4d": {"electrons_per_atom": 7.4, "centre_eV": -2.19, "lower_mark_eV": -3.3, "upper_mark_eV": -1.2}, "Ga 4s": {"electrons_per_atom": 1.2, "centre_eV": -6.65, "lower_mark_eV": -8.4, "upper_mark_eV": -3.5}, "Ga 4p": {"electrons_per_atom": 2.4, "centre_eV": -2.53, "lower_mark_eV": -6.0, "upper_mark_eV": -0.7}}, "states_at_the_fermi_level_per_eV_per_atom": 0.35, "mean_states_per_eV_per_atom_in_ranges_from_the_fermi_level": {"−1.5 to 0 eV": 0.58, "−0.3 to 0 eV": 0.43, "0 to 0.3 eV": 0.29, "0 to 1.5 eV": 0.78}, "shares_at_the_fermi_level_percent": {"Sc 3d": 69, "Ga 4p": 17, "Ru 4d": 4, "Ga 4s": 3, "the rest": 6}, "states_at_the_fermi_level_per_eV_per_atom_of_its_element": {"Sc 3d": 0.49, "Ru 4d": 0.12, "Ga 4s": 0.032, "Ga 4p": 0.16}}, "structure": {"cell": {"a": 3.29, "c": 13.37}, "sites": [["Sc", "2g", 0, 0, 0.1125], ["Sc", "2g", 0, 0, 0.3693], ["Ru", "1c", 0.5, 0.5, 0], ["Ga", "1d", 0.5, 0.5, 0.5], ["Ga", "2h", 0.5, 0.5, 0.2385]], "relaxed_in": "r²SCAN", "starting_structure": "a calculated one from the Alexandria database"}, "ground_state": {"method": "r²SCAN", "program": "our DFT code", "energy_above_hull_meV_per_atom": 11, "magnetic_order": "none"}, "notes_on_the_results": {"notes": ["Within 1.5 eV of the Fermi level the density of states, per eV and atom and averaged over about 0.1 eV, is highest (1.33) at +1.40 eV. Within 1.5 eV of the Fermi level it is lowest (0.27) at +0.20 eV."]}, "run_times": {"this_property": ["Our DFT code, r²SCAN single point with density of states (8 atoms, 363 k-points, 2,000-point k-mesh for the density of states): 18 s on 16 vCPUs (AMD EPYC)."]}}